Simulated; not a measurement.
{"formula": "Nd(SO4)(OH)", "space_group": "P2_1/c", "property": "point defect", "of": {"defect": "H vacancy"}, "method": {"name": "HSE06 supercell at one k-point, with the atoms held where r²SCAN left them after a search in PBEsol, and corrected for its size", "program": "VASP 6.6.1, with our DFT code for the band gap and the permittivities, and pydefect 0.10.1 for the correction"}, "notes": ["Charges from +1 to −1 were calculated, in a supercell of 128 atoms whose images lie 9.6 Å apart. There, at one mean-value k-point, away from Γ, VASP relaxed six defect structures with PBEsol, and then, with r²SCAN, the best at each charge that the defect held. A relaxation stops, often at its first step in the second functional, once it is predicted to gain under 4 meV more in the first or 8 meV in the second, and that gain is counted. One that runs out of steps may have up to 50 meV left. The size correction (after Kumagai and Oba) uses a static permittivity of 7.7 to 10.5 by axis.", "Only the nearest neighbours are listed, so longer bonds may be left out.", "The remaining notes are on the crystal's structure and ground state.", "Nd is calculated as trivalent, with its 4f electrons held in the core, so their moment and levels are left out. Its PAW file is pslibrary's, regenerated with an added f projector that was set by agreement with VASP.", "The gap in r²SCAN is usually too narrow, but the 4f levels that are left out, above all Pr's and Tb's, can really lie inside a wide gap, and make the real one narrower still."], "caution": "Some of these results are doubtful; see the notes after them.", "values": {"host_band_gap_eV": 7.38, "stable_charges": [1, 0, -1], "transition_levels": [{"charges": "+1/0", "above_valence_band_eV": 1.37, "below_conduction_band_eV": 6.01}, {"charges": "0/-1", "above_valence_band_eV": 2.28, "below_conduction_band_eV": 5.1}]}, "structure": {"cell": {"a": 4.491, "b": 12.491, "c": 7.043, "beta": 111.34}, "sites": [["Nd", "4e", 0.1642, 0.0644, 0.3019], ["H", "4e", 0.2101, 0.6543, 0.9742], ["S", "4e", 0.4052, 0.1455, 0.8869], ["O", "4e", 0.198, 0.0687, 0.9488], ["O", "4e", 0.2278, 0.2455, 0.8185], ["O", "4e", 0.2363, 0.5852, 0.0413], ["O", "4e", 0.3014, 0.6654, 0.4386], ["O", "4e", 0.4717, 0.0963, 0.7157]], "relaxed_in": "r²SCAN", "starting_structure": "a measured one from the Crystallography Open Database"}, "ground_state": {"method": "r²SCAN", "program": "our DFT code", "energy_above_hull_meV_per_atom": 0, "magnetic_order_without_4f_moments": "none"}, "notes_on_the_results": {"notes": ["VASP then ran HSE06 on three of the defect's structures and on the perfect cell, with the atoms held. Those are the states that were stable in r²SCAN or might become so, and the hybrid hasn't tested any other charge. The valence-band top is the perfect cell's highest level, moved by r²SCAN's step from its k-point to the true top, and the gap of 7.4 eV is HSE06's by our DFT code. The 4f electrons of Nd are held in the core, so any band edge, level or trapping that they would bring is left out.", "As the Fermi level rises through the gap, the defect's charge goes from +1 to 0, then −1. (+1/0) lies 1.37 eV above the valence-band top and 6.01 eV below the conduction-band bottom. (0/−1) lies 2.28 eV above the valence-band top and 5.10 eV below the conduction-band bottom.", "Counting from the valence-band top, the study from r²SCAN's energies, in the same gap, has (+1/0) at 1.25 eV; (0/−1) at 2.35 eV.", "At a charge of −1, its nearest O (at first 0.97 Å away) moves about 0.3 Å outwards. At a charge of 0, with one unpaired electron and 85% of the atoms' spin on one O, its nearest O (at first 0.97 Å away) moves about 0.3 Å outwards. At a charge of +1, one O atom nearby moves 1.0 Å away from the site, and then has 1 O at 1.48 Å.", "At a charge of +1, HSE06 leaves a force of 0.8 eV/Å, net of any in the perfect cell, on an atom, so that state might gain up to some tenths of an eV by relaxing.", "HSE06 often makes so wide a gap too narrow, by a few tenths of an eV or, in the widest, by over 2 eV, so levels may lie further from one edge or both than is given, and one just inside the true gap may be missed."], "on_the_method": {"known_error": "This sort of defect wasn't checked systematically, but donors' levels deeper than 0.1 eV were 0.3 eV from measured ones on average, and anion vacancies' 0.5 eV."}}, "run_times": {"this_property": ["Our DFT code, r²SCAN single point (32 atoms, 24 k-points): 28 s on 4 vCPUs (Intel Xeon).", "Our DFT code, HSE06 single point with band energies (32 atoms, 12 k-points, bands at 4 k-points): 2.2 min on 16 vCPUs (Intel Xeon).", "Our DFT code, r²SCAN single point with band energies (32 atoms, 56 k-points, bands at 4 k-points): 10 s on 16 vCPUs (Intel Xeon).", "Our DFT code, r²SCAN DFPT Γ-point phonons, permittivity and Born charges with their ground state (32 atoms, 24 k-points): 18 min on 16 vCPUs (Intel Xeon).", "pydefect, finite-size charge corrections, 7 runs: 2 to 4 s each on 4 vCPUs (AMD EPYC), summing to 20 s.", "Its runs, timed or not, include those on the perfect crystal, and the semilocal search for the defect's structures."]}}